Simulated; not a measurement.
{"formula": "Sr3Ag2Sn7", "space_group": "P2/m", "property": "plasma frequency and Fermi velocity", "method": {"name": "r²SCAN", "program": "The DFT code and BoltzTraP2 26.3.1", "known_error": "In our tests on 28 metals, its plasma frequencies missed the measured ones by 13% in the median and were mostly too high, most of all in the magnets Fe and FeSn, at 1.7 and 2.6 times the measured."}, "notes": ["The remaining notes are on the crystal's structure and ground state.", "r²SCAN puts grey tin, the reference for Sn, about 0.1 eV per atom too far below white tin, the metal (against the real difference in Mehl et al., arXiv:2010.07168). So a metal's formation energy can be about 0.1 eV too high for each Sn atom, as our fit to measured intermetallics also finds, with a wide scatter. That changes its energy above the hull only where elemental Sn is a competing phase."], "caution": "Some of these results are doubtful; see the notes after them.", "values": {"plasma_frequency_eV": null, "rms_fermi_velocity_1e5_m_per_s": null, "resistivity_times_mean_free_path_1e-16_ohm_m2": null}, "structure": {"cell": {"a": 4.757, "b": 4.798, "c": 15.09, "beta": 99.05}, "sites": [["Sr", "1a", 0, 0, 0], ["Sr", "2n", 0.3189, 0.5, 0.6382], ["Ag", "2m", 0.1344, 0, 0.2667], ["Sn", "1e", 0.5, 0.5, 0], ["Sn", "2m", 0.2238, 0, 0.4473], ["Sn", "2m", 0.4163, 0, 0.8336], ["Sn", "2n", 0.0808, 0.5, 0.1654]], "relaxed_in": "r²SCAN", "starting_structure": "a calculated one from the Alexandria database"}, "ground_state": {"method": "r²SCAN", "program": "dft", "energy_above_hull_meV_per_atom": 55, "magnetic_order": "none"}, "notes_on_the_results": {"notes": ["The sums over the Fermi surface are at 300 K, without spin–orbit coupling. The plasma frequency is Drude's, unscreened. All electrons are taken to have one mean free path λ, which isn't calculated. Correlations that make electrons heavier are left out. The figures below failed a check, so they are only a guide, and aren't given as values.", "The plasma frequency is 3.95 eV along a, 3.57 along b and 2.16 normal to the ab plane, with a root mean square of 3.32. The root-mean-square velocity is 5.84 × 10⁵ m/s. On their own k-mesh, these sums have 0.35 states per eV and atom at the Fermi level.", "The resistivity times λ is 20.6 × 10⁻¹⁶ Ω m² along a, 25.1 along b and 57.4 normal to the ab plane, with a harmonic mean of 28.4.", "These figures fail our check of the slopes at some points, where the interpolated ones are about 8% too shallow.", "The remaining notes are on the crystal's structure and ground state.", "The crystal's structure is within 0.1 Å of space group Cmmm."]}, "run_times": {"this_property": ["r²SCAN single point with band energies, 19 runs (12 atoms, 140 k-points): from 16 s (bands at 66 k-points) to 79 s (bands at 1,480 k-points) on 16 vCPUs (AMD EPYC), summing to 17 min.", "BoltzTraP2, band interpolation and Boltzmann transport, 4 runs (12 atoms): from 3 s (6 bands, 66 irreducible k-points) to 13 s (7 bands, 1,318 irreducible k-points) on 4 vCPUs (AMD EPYC), summing to 24 s.", "BoltzTraP2, band interpolation and Boltzmann transport, 2 runs (12 atoms, 7 bands): 45 s (3,704 irreducible k-points) and 5.7 min (10,360 irreducible k-points) on 32 vCPUs (AMD EPYC).", "Together these used 8.1 vCPU-hours."]}}